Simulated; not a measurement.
{"formula": "BaPd2SnS4", "space_group": "I-42m", "property": "Mössbauer parameters", "of": {"nucleus": "119Sn"}, "method": {"name": "r²SCAN", "program": "dft", "known_error": "In our tests its isomer shifts missed 27 measured ones by 0.12 mm/s on average, and its splittings were typically a quarter off, and too large for tin(II)."}, "notes": ["The parameters are for atoms at rest. Velocities are for the γ ray of 23.87 keV. The splitting has the sign of eQVzz, for the excited level's tabulated quadrupole moment Q of −132 mb (Stone, IAEA, INDC(NDS)-0833, 2021).", "The isomer shift is against CaSnO₃ or SnO₂, from the density at the nucleus by a straight line that is fitted to the measured shifts of 27 sites. How well it ranks similar crystals hasn't been tested.", "Spin–orbit coupling is left out, which can move the gradients at and beside Sn. In our tests it moved some heavy elements' by next to nothing, and Bi's in Bi₂Se₃ by over half."], "values": {"sites": {"Sn": {"isomer_shift_mm_per_s": 1.86, "quadrupole_splitting_mm_per_s": 0.31, "Vzz_1e21_V_per_m2": -3.73, "asymmetry": 0, "Vzz_axis": "along c"}}}, "structure": {"cell": {"a": 6.691, "c": 8.183}, "sites": [["Ba", "2a", 0, 0, 0], ["Pd", "4d", 0, 0.5, 0.25], ["Sn", "2b", 0, 0, 0.5], ["S", "8i", 0.2032, 0.2032, 0.311]], "relaxed_in": "r²SCAN", "starting_structure": "a calculated one from the Alexandria database"}, "ground_state": {"method": "r²SCAN", "program": "dft", "energy_above_hull_meV_per_atom": 111, "magnetic_order": "none"}, "notes_on_the_results": {"notes": ["By Löwdin's projections, Sn's valence shell holds 1.30 s and 1.93 p electrons, of which the p orbital along the axis of Vzz holds 0.65 electrons, and the two across it 0.64 each on average. These counts move charge from anions to cations, so they compare only between sites with like neighbours, and to about 0.03 electron. In our tests an imbalance of under 0.2 electron followed the gradient poorly. In a few test crystals an s electron was worth about +3.6 mm/s of shift, and a p electron −0.4."]}, "run_times": {"this_property": ["r²SCAN single point with electric field gradients (8 atoms, 13×13×13 k-mesh): 16 s on 16 vCPUs (AMD EPYC).", "r²SCAN single point with electric field gradients (8 atoms, 10×10×10 k-mesh): 28 s on 4 vCPUs (AMD EPYC).", "r²SCAN single point (8 atoms, 8×8×8 k-mesh): 24 s on 4 vCPUs (AMD EPYC).", "Together these used 7.7 vCPU-minutes."]}}